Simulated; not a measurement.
{"formula": "AgAu6Bi", "space_group": "P4/mmm", "property": "orbital make-up of the electronic states", "method": {"name": "r²SCAN, with Löwdin's projections of the states", "program": "our DFT code", "known_error": "In our tests on 61 crystals, our DFT code and VASP agreed within 0.05 eV on a centre and 1 point on a share nine times in ten, but another choice of orbitals often changes a share by 10 to 60% of itself, and typically moves a centre by 0.1 eV, or by 0.3 for an early metal's d and 0.7 for a metal's p."}, "notes": ["Our DFT code projects the states on free atoms' orbitals, made orthogonal by Löwdin's method, and our own script averages over energy, so counts and shares are approximate.", "A shell's centre is the mean energy of the middle 80% of its filled states, over all its element's atoms, and its marks are the means around their 10% and 90% points. Its count includes its share of the bonds, so a formally empty shell has one too.", "Energies are from the Fermi level, and states are counted down to −12 eV, or −17 for Bi 6s and Bi 6p. A shell may have gaps between its marks, so its centre is a mean and needn't be a level. Weight in a distant band can pull a mark far out, and the centre too.", "Densities of states are of both spins, and are converged to about 5%, except beside narrow peaks and in dips. Those at the Fermi level are averaged over about 0.1 eV, so beside a steep edge they take in its tail.", "These states are calculated without spin–orbit coupling, which would split Au 5d and Bi 6p."], "caution": "Some of these results are doubtful; see the notes after them.", "structure": {"cell": {"a": 4.259, "c": 8.36}, "sites": [["Ag", "1a", 0, 0, 0], ["Au", "1c", 0.5, 0.5, 0], ["Au", "1d", 0.5, 0.5, 0.5], ["Au", "4i", 0, 0.5, 0.2335], ["Bi", "1b", 0, 0, 0.5]], "relaxed_in": "r²SCAN", "starting_structure": "a calculated one from the Alexandria database"}, "values": {"filled_shells": {"Ag 4d": {"electrons_per_atom": 9.9, "centre_eV": -4.53, "lower_mark_eV": -6.2, "upper_mark_eV": -2.8}, "Au 5d": {"electrons_per_atom": 9.8, "centre_eV": -4.25, "lower_mark_eV": -6.0, "upper_mark_eV": -2.5}, "Bi 6s": {"electrons_per_atom": 2.0, "centre_eV": -11.01, "lower_mark_eV": -12.5, "upper_mark_eV": -3.0}, "Bi 6p": {"electrons_per_atom": 3.3, "centre_eV": -4.08, "lower_mark_eV": -7.1, "upper_mark_eV": -0.6}}, "states_at_the_fermi_level_per_eV_per_atom": 0.3, "mean_states_per_eV_per_atom_in_ranges_from_the_fermi_level": {"−1.5 to 0 eV": 0.34, "−0.3 to 0 eV": 0.33, "0 to 0.3 eV": 0.29, "0 to 1.5 eV": 0.28}, "shares_at_the_fermi_level_percent": {"Bi 6p": 25, "Au 5d": 21, "Ag 4d": 2, "Bi 6s": 1, "the rest": 51}, "states_at_the_fermi_level_per_eV_per_atom_of_its_element": {"Ag 4d": 0.051, "Au 5d": 0.086, "Bi 6s": 0.023, "Bi 6p": 0.6}}, "ground_state": {"method": "r²SCAN", "program": "our DFT code", "energy_above_hull_meV_per_atom": 73, "magnetic_order": "none"}, "notes_on_the_results": {"notes": ["Within 1.5 eV of the Fermi level the density of states, per eV and atom and averaged over about 0.1 eV, is highest (0.51) at −0.95 eV. It stays above half of that from −1.23 to +1.03 eV. Within 1.5 eV of the Fermi level it is lowest (0.20) at −1.35 eV.", "The rest of the states lies in shells that aren't named, such as most elements' outer s, or in no orbital, as between the atoms. At the Fermi level it is so large that the named shells are a poor description. Most metals' empty p shells aren't projected on, so their neighbours' counts and shares take in part of that weight.", "The remaining notes are on the crystal's structure and ground state.", "Spin–orbit coupling takes the ground state's density of states at the Fermi level from 0.30 to 0.37 per eV per atom."]}, "run_times": {"this_property": ["Our DFT code, r²SCAN single point with density of states (8 atoms, 320 k-points, 2,048-point k-mesh for the density of states): 29 s on 16 vCPUs (Intel Xeon)."]}}